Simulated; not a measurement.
{"formula": "V3CrFe2", "space_group": "Cmmm", "property": "magnetocrystalline anisotropy and orbital moments", "method": {"name": "r²SCAN with spin–orbit coupling, in the projected form, by second variation, summed by tetrahedra, without the spins' canting", "program": "dft", "known_error": "On 20 ferromagnetic metals in our tests, given their measured structures and orders, it had the measured easy direction for 16 and the anisotropy constant within a factor of two for 10, but another order can reverse its sign. r²SCAN has no unique form for spins that can tilt. On 60 random magnets with small cells, in the DFT code but with smearing, older PAW data and coarser k-meshes, the spin–orbit part in its multicollinear form, which we trust less, differed from the projected form's by a median of 21%, and had the other sign for 6."}, "notes": ["The anisotropy is for 0 K, and includes the dipolar energy. We haven't tested the orbital moments against measurements.", "The remaining notes are on the crystal's structure and ground state.", "r²SCAN puts the magnetic metals Cr, Fe and Co too low in energy beside many of their compounds, so one that has been made can seem unstable, most of all where that element is among its competing phases.", "r²SCAN can give a metal moments that are too large, or that the real one lacks, and can choose the wrong order.", "r²SCAN's large moments on V made several metals' volumes over 5% too large in our tests."], "values": {"anisotropy_constant_MJ_per_m3": 0.051, "anisotropy_energy_meV_per_magnetic_atom": 0.0041, "easy_axis": "c", "hard_axis": "b", "direction_is_clear_of_the_k_point_error": true, "spin_magnetisation_T": 0.17, "orbital_moments_μB": {"spins along c": {"V1": -0.026, "V2": -0.025, "Cr": -0.004, "Fe1": 0.041, "Fe2": 0.042, "Fe3": 0.042}, "spins along a": {"V1": -0.024, "V2": -0.027, "Cr": -0.004, "Fe1": 0.042, "Fe2": 0.042, "Fe3": 0.041}}}, "structure": {"cell": {"a": 4.173, "b": 12.503, "c": 5.872}, "sites": [["V", "4k", 0, 0, 0.2513], ["V", "8n", 0, 0.3338, 0.2509], ["Cr", "4i", 0, 0.1662, 0], ["Fe", "2b", 0.5, 0, 0], ["Fe", "2c", 0.5, 0, 0.5], ["Fe", "4j", 0, 0.1661, 0.5]], "relaxed_in": "r²SCAN", "starting_structure": "a calculated one from the Alexandria database"}, "ground_state": {"method": "r²SCAN", "program": "dft", "energy_above_hull_meV_per_atom": 11, "magnetic_order": "ferrimagnetic"}, "notes_on_the_results": {"notes": ["In the calculated order, spins are opposed in all of the Fe3–V1 pairs at 2.54 Å and in all of the Fe2–V2 pairs at 2.54 Å. An element's sites are numbered as they come in the structure. The real crystal's pattern can be another.", "Spin–orbit coupling is added to the collinear state by second variation. In r²SCAN the spin moments within atomic spheres are V1 −1.47, V2 −1.51, Cr 1.83, Fe1 2.39, Fe2 2.40, Fe3 2.46 μB. The magnetic atoms are taken to be those of V1, V2, Cr, Fe1, Fe2 and Fe3.", "The easiest direction is c. Spins along a cost 0.0041 meV per magnetic atom more, and along b, the hardest, 0.0046. The barrier between the first two is K = 0.051 MJ/m³, to within about 0.011 from the k-points and how they are summed.", "In meV per magnetic atom, the energy along a less that along c is made of +0.0030 from spin–orbit coupling in second variation with smearing, +0.0003 from removing the smearing and +0.0007 from the dipolar fields between the atoms (without a sample's shape). Half the change in each element's spin–orbit energy is V +0.0019, Cr −0.0016, Fe +0.0028. That splits what two elements cause together equally between them, and would add up to the first part if second order were exact.", "Orbital moments are means over a site's atoms, projected on orthogonalised (Löwdin) atomic orbitals, in second variation, and positive where parallel to the atom's spin.", "The anisotropy field 2|K|/M would be 0.74 T and the hardness 1.45, but no field, magnetic hardness or energy product is given as a value where μ₀M is under 0.2 T.", "The dipolar part is summed over the spin density of the run without spin–orbit coupling. It leaves out each atom's field on itself, taking an atom to be all the points that lie nearest to it. With touching spheres as the atoms, it would be +0.0008 meV per magnetic atom, in place of +0.0007.", "In its projected form, r²SCAN sees the spin density only along the direction that is being tested, so a tilt of the spins away from that direction has no exchange field. Symmetry lets the spins cant when they lie along some of these directions. The projected form leaves out the energy of that canting, which can exceed the whole anisotropy, and reverse its sign.", "The finest k-mesh has 2,400 points. The directions' energies are summed on it by tetrahedra, which have no smearing but converge more slowly with the k-mesh. The density, the spin and orbital moments and the elements' shares have a Gaussian smearing of 0.1 eV. The PAW data and the cutoff, of 561 eV, are the defaults of the DFT code."]}, "run_times": {"this_property": ["r²SCAN single point (12 atoms, 300 k-points, spin-polarised): 48 s on 4 vCPUs (Intel Xeon).", "NumPy and SciPy, dipolar sum over the spin density: 8 s on 4 vCPUs (Intel Xeon).", "r²SCAN single point with force-theorem magnetic anisotropy, continued from the converged state (12 atoms, 300 k-points, 2,400-point k-mesh for the non-self-consistent bands, spin-polarised): 10 min on 4 vCPUs (Intel Xeon).", "Together these used 45 vCPU-minutes."]}}